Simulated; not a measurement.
{"material": "amorphous SiO₂/largely crystalline HfO₂ with an oxide layer of Ge, at 10.9×10¹⁴ cations/cm²", "family": "thinner and thicker dipole layers between amorphous silica and largely crystalline hafnia", "design": {"dopant": "Ge", "codopant": null, "share": 50, "cations": 12}, "added_cations_1e14_per_cm2": {"Ge": 10.88}, "method": "Learned potentials made this structure. NEP89 quenched the two films, and PET-MAD relaxed them, and then, with every mass set to 25 u, melted the middle of the stack at 5000 K, held it at 3200 K for 4.5 ps, cooled it to 1400 K in 9 ps and then to 100 K, and relaxed it. r²SCAN at 500 eV (PAW, Γ point, dipole correction) then relaxed it for up to 12 steps, towards 0.12 eV/Å. Atoms tagged 0 stayed where the potentials put them, and those tagged 2 moved as one body. The undoped stacks' and crystalline oxides' values were calculated beforehand in the DFT code, with the same PAW files. A threshold shift is the vacuum step of a blank, which is the same stack with a layer of HfO₂, less this stack's. The blank's layer has as many cations as this one. What HSE06 adds to the blank is taken from a blank with eight. No cell was tested for whether bonds still join the silica to the hafnia.", "check_against_measurements": "At this dose the method failed its check. With La, Al and Y, mean shifts from the blank were 0.37 V off, where predicting no shift gives 0.29, though the three came out in the measured order. From the stack with no layer, which wasn't the check's zero, they were 0.20 V off. The measured values were interpolated or scaled from other doses, and the other elements and quantities are unchecked at this one. No measured shift was compared for Ge.", "limits": "There is no silicon channel, gate metal or fixed charge, and the layer was put at the interface by hand. The potentials have no explicit long-range electrostatics. PET-MAD's energies favour large dipoles more than r²SCAN's do, so it probably exaggerates differences between layers. The slab's free faces can set its gap. The melt's height is fixed by an assumed volume for each oxide, which the added thickness mostly repeats.", "note": "This is one small glass. Its step scatters from glass to glass by 0.6 to 1.2 V, depending on the layer, so only the mean of many is a prediction. A state's shares are as the DFT code divides it among the atoms, and another division would give other shares.", "zero_of_the_shifts": "The blank only adds HfO₂ to HfO₂, which should shift nothing, yet its vacuum step lies 0.41 ± 0.05 V from that of the stack with no layer, for an unknown cause. So the zero of these shifts is unsure by about that much, and those from the blank were mostly more negative than the measured ones. This layer's mean shift is negative from the blank and positive from the stack with no layer, so the calculation doesn't show which way it moves a threshold.", "threshold_shift_of_all_cells_V": {"mean": -0.323, "standard_error": 0.074, "cells": 127, "mean_from_the_stack_with_no_layer": 0.088}, "r2SCAN": {"vacuum_step_hafnia_less_silica_eV": -1.857, "slab_gap_eV": 3.655, "highest_filled_state_shares": {"O": 0.95, "Si": 0.0, "Hf": 0.02, "Ge": 0.02}, "lowest_empty_state_shares": {"O": 0.59, "Si": 0.01, "Hf": 0.03, "Ge": 0.36}, "threshold_shift_V": 0.13, "largest_force_left_eV_per_angstrom": 0.077, "dopants": {"Ge": {"effective_coordination_number": 4.05, "oxygen_bond_angstrom": 1.765, "share_of_its_oxygens_on_Si": 0.19, "share_of_its_oxygens_on_Hf": 0.34}}, "Si_O_Si_bridges": 45, "oxygens_on_one_Si": 6, "O_O_bonds": 0}, "structure_from_the_learned_potentials": {"cell_angstrom": [10.5, 10.5, 30.0], "elements": "O O O Si O Si Si Si Si O O O Si O O Si O O Si O Si O O Si O Si O Si O Si O O O O O Si O O Si O Si O O O O O O Si O O O O O O O Si O Si Si Si Si O Si O O O O O Si O O O O Hf O Hf Hf O O O O O O O O O Hf Hf O O O Hf O Hf O O O O Hf O Hf O O O Hf O Hf Hf O O O O Hf Hf Hf O Hf Hf O Hf O O O Hf Hf Hf O O O Hf O Hf O O O O O O O O Hf O O O O O Ge O O Ge O O O O Ge Ge O O O O Ge O Ge O Ge O O O O Ge O O O Ge Ge O Ge O O Ge", "tags": "101001111001011111000011000010001111110101010010000100011110101101010100221221221222211121211122222122112111212212211112111122121221112121111222111111111111111111111111111111111111", "positions_angstrom": [[2.594, 5.169, 10.17], [8.64, 5.703, 7.322], [2.236, 9.82, 8.911], [5.654, 4.928, 6.512], [6.681, 10.021, 8.621], [6.057, 0.967, 8.889], [10.246, 3.461, 11.064], [2.594, 6.461, 11.178], [1.514, 4.766, 9.014], [6.353, 4.644, 7.958], [8.553, 8.902, 7.203], [1.043, 2.967, 11.9], [1.719, 0.686, 8.303], [8.02, 0.234, 11.914], [6.993, 6.015, 11.106], [8.438, 0.927, 10.506], [4.748, 0.852, 9.812], [1.134, 0.257, 11.812], [2.967, 1.622, 5.734], [2.766, 3.223, 5.422], [8.082, 9.222, 8.701], [2.188, 3.916, 7.791], [8.048, 7.892, 9.623], [1.73, 1.64, 11.22], [8.873, 7.211, 5.174], [7.969, 4.474, 8.168], [9.904, 9.843, 5.162], [2.728, 4.519, 6.376], [0.252, 4.034, 9.661], [0.227, 0.651, 5.704], [0.451, 7.987, 6.544], [4.494, 1.259, 5.24], [6.895, 3.625, 12.184], [9.038, 10.291, 9.507], [8.133, 4.248, 9.721], [2.875, 8.383, 9.092], [1.521, 1.633, 9.606], [6.283, 8.45, 11.482], [8.563, 2.838, 5.781], [3.26, 1.75, 11.673], [8.208, 5.837, 5.751], [7.191, 1.692, 9.785], [2.876, 1.287, 7.328], [4.01, 9.662, 11.715], [8.455, 3.114, 7.394], [5.592, 3.574, 5.646], [1.64, 6.21, 12.425], [9.53, 8.482, 5.99], [0.432, 0.506, 7.319], [6.58, 5.996, 5.704], [1.726, 0.815, 5.041], [2.028, 7.702, 10.293], [4.114, 5.325, 6.638], [0.811, 6.047, 8.33], [7.326, 1.817, 5.365], [7.558, 7.523, 11.128], [2.754, 7.41, 14.643], [4.441, 0.704, 11.401], [4.719, 8.321, 11.136], [1.43, 6.865, 7.078], [6.988, 0.658, 13.102], [1.761, 5.754, 5.927], [7.749, 4.62, 11.241], [9.482, 2.076, 10.819], [8.563, 4.352, 5.095], [0.577, 8.728, 13.553], [5.712, 1.647, 7.479], [4.44, 8.346, 9.523], [5.797, 2.002, 5.908], [8.72, 7.536, 12.246], [2.737, 7.598, 7.708], [9.898, 2.016, 5.4], [8.169, 3.049, 23.145], [9.643, 10.048, 24.53], [1.678, 9.866, 19.018], [9.645, 3.048, 24.53], [1.806, 8.298, 23.427], [6.648, 8.233, 21.252], [0.439, 4.796, 24.897], [2.919, 6.548, 23.142], [7.564, 1.887, 13.976], [5.64, 6.55, 22.948], [8.498, 1.299, 24.958], [3.247, 4.798, 24.956], [8.167, 6.551, 23.146], [4.305, 4.606, 20.698], [5.371, 2.988, 20.877], [0.679, 0.709, 17.821], [0.438, 8.299, 24.9], [6.67, 6.454, 19.296], [5.639, 10.048, 22.949], [5.651, 10.2, 20.754], [9.175, 3.18, 20.134], [0.455, 6.709, 20.83], [0.392, 3.047, 22.942], [5.687, 1.298, 24.905], [2.921, 3.048, 23.142], [8.498, 8.3, 24.959], [4.393, 3.047, 24.532], [10.364, 6.081, 14.241], [7.056, 1.299, 23.434], [3.246, 1.299, 24.955], [6.667, 3.664, 15.645], [1.412, 1.297, 21.35], [7.058, 4.799, 23.432], [9.182, 6.148, 20.166], [5.337, 6.291, 20.875], [0.595, 9.995, 20.797], [0.39, 10.047, 22.943], [6.855, 4.741, 21.348], [0.39, 6.549, 22.943], [8.499, 4.801, 24.957], [7.973, 8.085, 19.623], [7.054, 8.3, 23.435], [1.808, 4.797, 23.427], [9.629, 8.577, 20.653], [3.167, 8.335, 18.85], [1.921, 3.528, 17.126], [8.449, 4.595, 17.605], [4.39, 10.048, 24.533], [1.625, 8.338, 21.35], [9.964, 0.743, 19.527], [1.256, 4.84, 21.17], [7.878, 4.752, 19.521], [1.807, 1.299, 23.426], [9.643, 6.549, 24.53], [2.387, 1.25, 16.752], [5.687, 4.798, 24.902], [3.914, 3.723, 17.297], [4.39, 6.547, 24.532], [5.642, 3.047, 22.948], [8.03, 1.479, 19.42], [9.147, 7.507, 17.888], [6.632, 3.072, 19.286], [3.245, 8.298, 24.954], [3.778, 7.271, 20.329], [0.438, 1.299, 24.898], [6.985, 1.346, 21.27], [0.397, 7.816, 16.17], [4.43, 1.284, 20.772], [0.594, 3.008, 20.664], [2.918, 10.049, 23.142], [8.167, 10.049, 23.146], [5.686, 8.298, 24.907], [7.41, 9.2, 16.875], [7.958, 1.721, 17.42], [0.171, 2.534, 14.987], [1.237, 7.163, 18.995], [8.428, 7.996, 14.923], [1.175, 10.347, 13.499], [4.415, 5.229, 15.085], [1.636, 3.423, 15.077], [7.603, 5.447, 13.926], [4.66, 9.521, 19.22], [8.272, 3.209, 16.624], [3.602, 0.827, 15.534], [4.438, 2.262, 14.952], [9.289, 4.502, 11.883], [5.542, 7.714, 15.203], [2.754, 0.047, 14.225], [8.798, 6.716, 13.81], [10.461, 2.416, 16.77], [9.123, 8.638, 16.399], [6.711, 9.957, 14.122], [1.234, 7.123, 13.882], [4.074, 6.936, 11.694], [7.363, 10.044, 19.497], [0.014, 1.016, 14.184], [3.606, 7.252, 17.258], [0.331, 6.773, 17.535], [5.632, 1.108, 12.371], [4.777, 10.231, 16.221], [0.848, 5.155, 17.304], [6.174, 9.288, 15.633], [7.5, 3.657, 13.88], [9.108, 3.498, 14.991], [4.081, 6.879, 15.622], [9.989, 10.124, 16.773], [1.408, 2.646, 18.881], [4.849, 3.721, 15.835]]}, "structure_after_r2SCAN": {"cell_angstrom": [10.5, 10.5, 30.0], "elements": "O O O Si O Si Si Si Si O O O Si O O Si O O Si O Si O O Si O Si O Si O Si O O O O O Si O O Si O Si O O O O O O Si O O O O O O O Si O Si Si Si Si O Si O O O O O Si O O O O Hf O Hf Hf O O O O O O O O O Hf Hf O O O Hf O Hf O O O O Hf O Hf O O O Hf O Hf Hf O O O O Hf Hf Hf O Hf Hf O Hf O O O Hf Hf Hf O O O Hf O Hf O O O O O O O O Hf O O O O O Ge O O Ge O O O O Ge Ge O O O O Ge O Ge O Ge O O O O Ge O O O Ge Ge O Ge O O Ge", "tags": "101001111001011111000011000010001111110101010010000100011110101101010100221221221222211121211122222122112111212212211112111122121221112121111222111111111111111111111111111111111111", "positions_angstrom": [[2.599, 5.17, 10.165], [8.64, 5.703, 7.322], [2.231, 9.815, 8.904], [5.654, 4.928, 6.512], [6.681, 10.021, 8.621], [6.055, 0.968, 8.89], [10.259, 3.46, 11.076], [2.613, 6.459, 11.167], [1.515, 4.765, 9.012], [6.353, 4.644, 7.958], [8.553, 8.902, 7.203], [1.057, 2.969, 11.902], [1.719, 0.686, 8.303], [8.014, 0.239, 11.92], [7.018, 6.013, 11.15], [8.435, 0.933, 10.51], [4.754, 0.836, 9.826], [1.088, 0.276, 11.898], [2.967, 1.622, 5.734], [2.766, 3.223, 5.422], [8.082, 9.222, 8.701], [2.188, 3.916, 7.791], [8.065, 7.907, 9.655], [1.715, 1.621, 11.247], [8.873, 7.211, 5.174], [7.969, 4.474, 8.168], [9.904, 9.843, 5.162], [2.728, 4.519, 6.376], [0.259, 4.031, 9.668], [0.227, 0.651, 5.704], [0.451, 7.987, 6.544], [4.494, 1.259, 5.24], [6.921, 3.639, 12.233], [9.035, 10.302, 9.506], [8.126, 4.256, 9.727], [2.878, 8.386, 9.087], [1.508, 1.601, 9.63], [6.288, 8.452, 11.479], [8.563, 2.838, 5.781], [3.248, 1.719, 11.689], [8.208, 5.837, 5.751], [7.187, 1.696, 9.787], [2.876, 1.287, 7.328], [4.014, 9.651, 11.737], [8.455, 3.114, 7.394], [5.592, 3.574, 5.646], [1.67, 6.227, 12.428], [9.53, 8.482, 5.99], [0.432, 0.506, 7.319], [6.58, 5.996, 5.704], [1.726, 0.815, 5.041], [2.043, 7.705, 10.296], [4.114, 5.325, 6.638], [0.811, 6.047, 8.33], [7.326, 1.817, 5.365], [7.572, 7.526, 11.158], [2.664, 7.424, 14.763], [4.44, 0.692, 11.412], [4.727, 8.323, 11.131], [1.43, 6.865, 7.078], [6.978, 0.64, 13.11], [1.761, 5.754, 5.927], [7.77, 4.612, 11.258], [9.476, 2.084, 10.84], [8.563, 4.352, 5.095], [0.54, 8.733, 13.636], [5.712, 1.647, 7.479], [4.441, 8.364, 9.522], [5.797, 2.002, 5.908], [8.689, 7.546, 12.326], [2.737, 7.598, 7.708], [9.898, 2.016, 5.4], [8.062, 2.838, 23.369], [9.536, 9.836, 24.753], [1.645, 9.687, 19.251], [9.538, 2.837, 24.753], [1.699, 8.086, 23.65], [6.548, 8.038, 21.492], [0.332, 4.585, 25.121], [2.812, 6.336, 23.366], [7.544, 1.867, 14.005], [5.533, 6.338, 23.172], [8.391, 1.088, 25.182], [3.14, 4.587, 25.18], [8.06, 6.34, 23.37], [4.232, 4.366, 20.939], [5.31, 2.755, 21.099], [0.699, 0.554, 18.027], [0.331, 8.087, 25.124], [6.585, 6.251, 19.557], [5.532, 9.837, 23.172], [5.599, 9.988, 20.974], [9.101, 2.974, 20.3], [0.398, 6.502, 21.035], [0.285, 2.836, 23.165], [5.58, 1.086, 25.129], [2.814, 2.837, 23.365], [8.391, 8.089, 25.182], [4.286, 2.836, 24.756], [10.37, 6.08, 14.235], [6.949, 1.088, 23.657], [3.138, 1.088, 25.179], [6.51, 3.599, 15.689], [1.315, 1.085, 21.577], [6.951, 4.588, 23.656], [9.126, 5.951, 20.327], [5.226, 6.068, 21.091], [0.519, 9.789, 20.996], [0.283, 9.836, 23.166], [6.773, 4.526, 21.571], [0.283, 6.337, 23.167], [8.392, 4.589, 25.181], [7.908, 7.863, 19.887], [6.947, 8.088, 23.659], [1.701, 4.585, 23.65], [9.554, 8.362, 20.921], [3.082, 8.132, 19.03], [1.798, 3.433, 17.351], [8.194, 4.5, 17.786], [4.283, 9.836, 24.756], [1.558, 8.134, 21.568], [9.91, 0.559, 19.718], [1.157, 4.626, 21.391], [7.792, 4.543, 19.749], [1.7, 1.087, 23.649], [9.536, 6.337, 24.753], [2.385, 1.131, 16.93], [5.58, 4.586, 25.126], [3.798, 3.724, 17.362], [4.284, 6.335, 24.756], [5.535, 2.836, 23.171], [7.96, 1.272, 19.547], [8.987, 7.437, 18.088], [6.558, 2.854, 19.502], [3.138, 8.087, 25.178], [3.654, 6.96, 20.444], [0.331, 1.088, 25.121], [6.935, 1.133, 21.462], [0.242, 7.647, 16.364], [4.366, 1.058, 21.027], [0.512, 2.79, 20.867], [2.811, 9.837, 23.366], [8.06, 9.838, 23.369], [5.579, 8.087, 25.131], [7.373, 9.241, 16.905], [7.864, 1.649, 17.562], [0.054, 2.438, 15.249], [1.105, 7.028, 19.185], [8.38, 7.937, 15.044], [1.115, 10.364, 13.585], [4.343, 5.25, 15.126], [1.501, 3.374, 15.316], [7.643, 5.396, 14.054], [4.577, 9.281, 19.476], [7.974, 3.16, 16.754], [3.537, 0.795, 15.635], [4.267, 2.265, 14.993], [9.31, 4.512, 11.886], [5.47, 7.728, 15.274], [2.694, 0.03, 14.314], [8.787, 6.715, 13.886], [10.467, 2.23, 17.014], [9.051, 8.561, 16.553], [6.695, 9.925, 14.115], [1.227, 7.124, 13.867], [4.096, 6.927, 11.674], [7.3, 9.823, 19.678], [-0.057, 0.983, 14.322], [3.548, 7.186, 17.359], [0.147, 6.639, 17.747], [5.623, 1.112, 12.387], [4.796, 10.266, 16.262], [0.634, 4.995, 17.602], [6.16, 9.294, 15.649], [7.481, 3.632, 13.943], [8.999, 3.398, 15.241], [4.015, 6.889, 15.703], [9.989, 9.997, 16.976], [1.38, 2.477, 19.111], [4.67, 3.721, 15.865]]}, "run_times": ["melt and quench of 2 cells with the learned potential PET-MAD, 64 runs (180 atoms): 3,212 to 9,440 s each on 4 vCPUs (AMD EPYC, Intel Xeon).", "r²SCAN relaxation, 128 runs (180 atoms): 86 to 940 s each on 16 vCPUs (AMD EPYC, Intel Xeon).", "HSE06 single point, 4 runs (180 atoms): 495 to 1,134 s each on 16 vCPUs (AMD EPYC)."]}